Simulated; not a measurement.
{"material": "amorphous In₃₂Zn₂₉Sn₂₈Zr₁₁ oxide", "family": "amorphous oxide semiconductors", "design": {"base": "In", "second": "Sn", "second_percent": 28, "third": "Zn", "third_percent": 29, "fourth": "Zr", "fourth_percent": 11}, "nominal_atomic_percent": {"In": 12.55, "O": 60.78, "Sn": 10.98, "Zn": 11.37, "Zr": 4.31}, "method": "One cell of this glass, which learned potentials quenched from the melt and DFT then relaxed. One cell's values scatter about the glass's. Springs kept the hot anions from pairing. So fast a quench leaves more disorder than a real glass has, and the composition may really crystallise or unmix. VASP then calculated the cells in r²SCAN+rVV10 at one k-point, without spin. A cell counts as relaxed if no force is over 0.15 eV/Å. A learned potential proposes how the ions follow a strain or a field, and directions in which it slides are pinned. That can leave one cell's modulus a fifth too high. The moduli are Voigt's averages, an upper bound. Neighbours are counted within 1.32 times the cation's usual distance to its three nearest anions, and their means are over the cations. The mean bond length averages each kind of bond's median. The formation energy is from the elements' crystals and molecules, whose runs had their own cutoff and k-meshes, with no correction. The electrons' responses are plain r²SCAN's. ε∞ is from our DFT code, by perturbation theory on a 3×3×3 mesh, with the cells as VASP had relaxed them. The ions' part of κ is VASP's, with Born charges from a finite field at one k-point. The spectrum is VASP's, of independent electrons on a 3×3×3 mesh, with the empty bands raised by HSE06's shift. Tauc's line is fitted where α is 30,000 to 200,000 per cm, and no gap is given where it ends well below the cells' lowest transitions. The index is at 633 nm, from our DFT code's ε∞, with that spectrum's dispersion.", "check_against_measurements": {"summary": "Against measurements on dense films and bulk glasses of oxides and oxynitrides, this method's mean error, and its root-mean-square error in a change, were: density 1% low and 5% (45 cases); Young's modulus 18% low and 21% (29 cases); index 1% high and 3% (34 cases); dielectric constant κ 3% low and 37% (76 cases); Tauc gap 13% low and 23% (31 cases, and 1 with no value). Over amorphous materials of all sorts, they were 1% high and 2% for 50 bond lengths, and 1% high and 13% for 53 coordination numbers. No formation energy or thermal conductivity was compared. Those cases had ε∞ from VASP's finite field at one k-point, so the index and κ with our DFT code's ε∞ haven't been compared with measurements.", "properties": {"density": {"bar": "met", "least_change_taken_as_resolved": "12%"}, "Young's modulus": {"bar": "missed, with an error in a change of 21% (23% among films), against a bar of 11% and 64% for predicting no change", "least_change_taken_as_resolved": "26%"}, "refractive index": {"bar": "missed, with an error in a change of 4.1% among films, against a bar of 3.5% and 19% for predicting no change", "least_change_taken_as_resolved": "7%"}, "dielectric constant κ": {"bar": "missed, with an error in a change of 37% (45% among films), against a bar of 15% and 90% for predicting no change", "least_change_taken_as_resolved": "57%"}, "mean bond length": {"bar": "missed, with an error in a change of 2.7% among films, against a bar of 2% and 22% for predicting no change", "least_change_taken_as_resolved": "4%"}, "mean coordination number": {"bar": "missed, with an error in a change of 13% (15% among films), against a bar of 10% and 69% for predicting no change", "least_change_taken_as_resolved": "17%"}}}, "atoms_in_the_cell": {"In": 12, "O": 59, "Sn": 11, "Zn": 11, "Zr": 4}, "density_g_per_cm3": 6.35, "youngs_modulus_gpa": 129.006, "mean_coordination": 5.395, "mean_bond_length_angstrom": 2.087, "formation_energy_ev_per_atom": -1.962, "static_dielectric_constant": 16.19, "refractive_index": 2.118, "bulk_modulus_gpa": 119.963, "shear_modulus_gpa": 48.837, "electronic_dielectric_constant": 4.293, "hse06_gap_between_levels_at_gamma_ev": 2.613, "failures": [], "structure_from_the_learned_potential": {"cubic_cell_side_angstrom": 10.74, "positions_angstrom": {"In": [[7.217, 1.073, 3.806], [3.168, 9.443, 9.038], [9.387, 2.968, 9.123], [7.327, 5.454, 8.714], [1.758, 4.891, 8.927], [9.462, 9.498, 3.302], [4.348, 0.356, 1.439], [3.171, 6.775, 3.224], [1.073, 7.58, 0.602], [9.307, 0.013, 10.538], [1.609, 9.941, 5.873], [10.447, 6.413, 3.82]], "O": [[8.866, 0.229, 4.921], [0.611, 10.413, 4.078], [5.245, 9.276, 1.497], [3.802, 4.278, 0.878], [6.938, 6.718, 10.458], [0.046, 8.004, 2.469], [10.186, 0.106, 1.655], [8.623, 4.608, 10.279], [5.805, 8.225, 4.871], [0.364, 2.797, 4.038], [3.247, 5.432, 7.601], [10.543, 1.126, 6.685], [2.665, 8.152, 1.788], [5.505, 2.133, 8.298], [9.056, 5.322, 5.104], [7.467, 10.009, 2.887], [2.418, 2.551, 6.029], [5.012, 6.682, 2.283], [6.66, 5.716, 4.411], [8.869, 6.67, 7.611], [2.042, 8.009, 4.791], [5.251, 9.966, 8.455], [5.959, 0.731, 5.687], [1.292, 8.667, 9.577], [2.531, 2.88, 9.137], [7.834, 0.972, 7.737], [9.313, 5.231, 2.385], [1.286, 5.596, 0.014], [3.268, 3.012, 3.57], [0.882, 5.477, 5.53], [3.468, 5.618, 4.962], [5.399, 4.797, 9.487], [5.253, 3.254, 5.681], [3.142, 0.178, 10.486], [7.889, 7.554, 2.01], [2.555, 0.427, 2.53], [9.847, 7.42, 10.439], [0.102, 1.435, 9.472], [5.473, 1.783, 0.243], [1.58, 5.343, 2.996], [1.174, 2.603, 1.183], [4.431, 7.459, 10.041], [8.147, 2.573, 2.606], [0.863, 6.556, 7.818], [7.395, 9.043, 6.674], [7.928, 2.783, 5.107], [8.999, 7.904, 4.585], [3.64, 10.519, 5.298], [3.625, 8.25, 7.162], [6.415, 4.413, 1.741], [2.221, 0.093, 7.671], [6.113, 6.253, 7.101], [10.614, 8.956, 6.662], [8.113, 1.786, 10.275], [9.365, 9.682, 8.78], [5.241, 1.517, 3.12], [0.224, 3.753, 7.893], [8.034, 3.776, 7.676], [7.262, 10.03, 10.449]], "Sn": [[4.125, 1.703, 4.933], [9.039, 10.312, 6.849], [6.771, 2.448, 6.762], [7.907, 4.347, 3.611], [2.349, 6.765, 6.371], [6.425, 0.727, 9.383], [1.926, 4.029, 4.618], [1.353, 1.894, 7.716], [5.178, 5.766, 0.513], [8.653, 6.234, 0.761], [10.377, 7.984, 8.503]], "Zn": [[1.807, 1.498, 10.5], [10.052, 5.173, 6.802], [4.445, 3.08, 9.685], [5.215, 5.174, 5.652], [1.793, 9.324, 2.97], [4.784, 3.304, 2.27], [4.624, 6.57, 8.35], [9.77, 2.035, 5.185], [7.298, 2.899, 0.868], [1.878, 4.355, 1.327], [6.029, 8.58, 10.477]], "Zr": [[0.793, 1.342, 2.636], [7.663, 7.082, 5.786], [6.32, 8.304, 2.847], [5.333, 9.555, 6.372]]}}, "structure_relaxed_by_dft": {"cubic_cell_side_angstrom": 10.721, "positions_angstrom": {"In": [[7.208, 1.075, 3.796], [3.157, 9.422, 9.023], [9.367, 2.961, 9.107], [7.31, 5.451, 8.702], [1.758, 4.878, 8.909], [9.446, 9.483, 3.294], [4.341, 0.359, 1.439], [3.166, 6.766, 3.218], [1.075, 7.568, 0.598], [9.301, 0.01, 10.514], [1.601, 9.925, 5.853], [10.435, 6.408, 3.813]], "O": [[8.85, 0.235, 4.908], [0.607, 10.408, 4.073], [5.234, 9.257, 1.486], [3.793, 4.281, 0.882], [6.923, 6.723, 10.442], [0.051, 7.996, 2.459], [10.174, 0.106, 1.652], [8.606, 4.596, 10.259], [5.777, 8.208, 4.86], [0.357, 2.803, 4.04], [3.249, 5.407, 7.577], [10.525, 1.122, 6.676], [2.673, 8.136, 1.775], [5.495, 2.128, 8.278], [9.032, 5.312, 5.089], [7.448, 9.986, 2.884], [2.414, 2.542, 6.02], [5.006, 6.663, 2.285], [6.648, 5.72, 4.398], [8.854, 6.652, 7.601], [2.043, 7.993, 4.78], [5.247, 9.936, 8.451], [5.946, 0.724, 5.68], [1.283, 8.662, 9.561], [2.53, 2.871, 9.122], [7.833, 0.978, 7.726], [9.321, 5.21, 2.374], [1.287, 5.59, 0.01], [3.254, 3.009, 3.554], [0.875, 5.465, 5.535], [3.459, 5.604, 4.952], [5.4, 4.783, 9.47], [5.242, 3.249, 5.664], [3.147, 0.181, 10.463], [7.887, 7.503, 2.048], [2.556, 0.439, 2.526], [9.83, 7.399, 10.419], [0.099, 1.424, 9.456], [5.465, 1.787, 0.243], [1.57, 5.338, 2.996], [1.151, 2.602, 1.17], [4.393, 7.436, 10.029], [8.15, 2.566, 2.596], [0.877, 6.548, 7.821], [7.383, 9.029, 6.653], [7.906, 2.784, 5.096], [8.997, 7.895, 4.587], [3.636, 10.496, 5.282], [3.619, 8.227, 7.151], [6.416, 4.415, 1.744], [2.227, 0.087, 7.65], [6.102, 6.254, 7.089], [10.607, 8.934, 6.652], [8.099, 1.78, 10.256], [9.34, 9.657, 8.762], [5.236, 1.52, 3.115], [0.224, 3.74, 7.877], [8.018, 3.777, 7.657], [7.259, 10.008, 10.435]], "Sn": [[4.114, 1.7, 4.918], [9.031, 10.292, 6.833], [6.76, 2.441, 6.748], [7.893, 4.347, 3.59], [2.339, 6.749, 6.363], [6.42, 0.724, 9.367], [1.921, 4.024, 4.618], [1.351, 1.883, 7.709], [5.166, 5.764, 0.507], [8.64, 6.217, 0.762], [10.354, 7.962, 8.488]], "Zn": [[1.808, 1.491, 10.488], [10.007, 5.125, 6.784], [4.435, 3.074, 9.669], [5.205, 5.171, 5.642], [1.779, 9.316, 2.944], [4.78, 3.315, 2.278], [4.608, 6.567, 8.328], [9.745, 2.043, 5.189], [7.277, 2.878, 0.871], [1.864, 4.348, 1.333], [6.001, 8.577, 10.427]], "Zr": [[0.785, 1.352, 2.637], [7.651, 7.071, 5.781], [6.302, 8.284, 2.842], [5.313, 9.531, 6.357]]}}, "run_times": ["r²SCAN response to a field in our DFT code, 4 runs (97 atoms): 26 to 31 s each on one H100."]}